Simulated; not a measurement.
{"title": "Selective deposition: the packing of a layer of SiMe₂Cl₂ [dichlorodimethylsilane] on bare Ru(0001)", "series": [{"series": "Selective deposition: a layer of SiMe₂Cl₂ [dichlorodimethylsilane] on each surface", "what_changes": "the surface"}, {"series": "Selective deposition: a layer of each inhibitor on bare Ru(0001)", "what_changes": "the inhibitor"}], "layer": "a layer of SiC₂H₅Cl₂ from SiMe₂Cl₂, held by C–Ru and Cl–Ru bonds", "equation": "SiMe₂Cl₂ → SiC₂H₅Cl₂* + ½ H₂", "notation": "A star marks what is bound to the surface.", "method": {"slab": "The slab was cut from the bulk crystal, with 4 atomic layers. The lowest 2 are held at the bulk's places. Its pattern was then repeated in a wider cell. For this record DFT relaxed all but the 50 held atoms of the slab's 100 (Ru₁₀₀), in a periodic cell of 13.49 by 13.49 Å at 120° (1.57 nm²) that is 25 Å high.", "dft": "Plane-wave PAW DFT, with a cutoff of 510 eV (around which the plane waves fade out), a 2×2 mesh of k-points shifted from Γ by 0.5 and 0.5 of a step, Gaussian smearing of 0.2 eV and a dipole correction. Each gas is one molecule in a box, at the same cutoff. Structures were converged on r²SCAN+rVV10's own forces, nearly always to 0.04 eV/Å, and to 0.1 unless a doubt says otherwise, by our optimiser, in which a learned potential only chooses the next point. Each energy is then a single point with a search for lower electronic states, magnetic ones included. The values in optB88-vdW, rev-vdW-DF2 and RPBE are such single points on r²SCAN+rVV10's structures, and not those methods' own minima or saddles. RPBE has no dispersion term, so can put a state that dispersion binds, as it does a large adsorbed molecule, far too high.", "form": "Its form is the product of a first reaction on the clean face: scission of one of its C–H bonds. Our rule on r²SCAN+rVV10's rates picked it as the likeliest to last, of the forms that were calculated. The hydrogen that it leaves on the face is taken to go as H₂, with no barrier calculated. The fragment may well go on to lose more, which this layer leaves out.", "search": "Molecules were added one at a time, from 501 starts in all, which the potential PET-MAD (PET-MAD-S 1.6, learned from r²SCAN without spin), with D3(BJ) added, relaxed and ranked. The molecules could change their sites, and evenly spaced starts were tried too. The best were also annealed from 450 K with a second learned potential. At each listed coverage DFT took a few steps from the best few of each search, and relaxed the lowest. A lower packing may exist."}, "known_errors": ["This method's transition states missed our check against measurements: r²SCAN+rVV10 put 18 of 19, mostly of small molecules on silicon and metals, lower against the gas than experiments do, and was off by 0.38 eV on average (76% of their mean size, or 3.7 decades in a rate at 250 °C), and rev-vdW-DF2 by 0.30 eV (59%). A second check judged r²SCAN+rVV10's mean errors by pass marks that we fixed beforehand. Its measurements are mostly of small molecules, and its desorptions mostly of weakly bound ones, near 200 K. The 55 free-energy barriers to desorption from metals were 22% off, mostly too high, which passes, but is no better than guessing one value for all (rev-vdW-DF2 was 30% off, mostly too low, and misses). Without Au and Ag r²SCAN+rVV10's error is 32%, which would miss. The 31 on bare oxides and graphite were 18% off, which passes (rev-vdW-DF2 was 29% off, and misses). The 20 prefactors of desorption were 1.5 decades off, mostly too high, which only just passes, but is no better than guessing one value for all. The 16 free-energy barriers to a first reaction on metals were 26% off, mostly too low, which misses (rev-vdW-DF2 was 26% off, mostly too low, and misses). The 14 free-energy barriers to a layer's decomposition on metals were 51% off, mostly too high, which misses, and is no better than guessing one value for all (rev-vdW-DF2 was 50% off, and misses). The worst was four times too high, in a perfect layer that left its fragments no free site, and 3 more layers gave no value. The 10 chances that a precursor reacts at a collision were 4.2 decades off, too high in 8, which misses, and is no better than guessing one value for all (rev-vdW-DF2 was 4.0 decades off, too high in 8, and misses). About half of those references are our estimates from the dose that saturates a face, whereas the calculation is for its best site. The 12 chances that H₂ or CH₄ reacts at a collision with a metal were 1.6 decades off, too high in 12, which passes (rev-vdW-DF2 was 1.0 decades off, too high in 10, and passes). The 43 full layers' densities were 27% off, which misses. On metals the outcome was right for 42 of 43 molecules that react on heating, and 18 of 27 that leave whole, which misses. Another 5 of its slowest cases hadn't ended. No rate was checked for a precursor of Mo, Ru or Hf, on a native oxide, or for any precursor on a layer.", "Of 30 random early layers that were searched again, twice as hard and from another seed, 28 (nine on conductors) were compared in r²SCAN+rVV10, as the other two had since been given another form. The full layer's count changed in 10 (36%), by one molecule in seven and by two in three, so its density is rough. At the same coverage the mean energy of adding moved by 0.05 eV on average (4% of its mean size), either way. The first molecule's moved by over 0.1 eV in five, and by 0.69 eV (32%) at most.", "Every molecule takes one form, that of the first on the clean face, and counts only if it lies about as close to the face as that. Later reactions, such as further bonds to the face or cross-links, are left out, as are the barriers to adding each molecule. The cell holds a whole number of molecules, so the density comes in steps of 0.63 per nm². A real layer has disorder and gaps that so small a cell can't show.", "Energies are electronic ones, extrapolated to no smearing, with no zero-point, thermal or entropy terms and no spin–orbit coupling. They hold for this slab and coverage, and the slab's size wasn't varied for this case.", "These are calculated steps on ideal slabs, and no forecast of whether or where a film grows, even where the methods agree. A rule that we built on such steps called 22 of 50 published cases of selective deposition rightly (44%), where always saying “no selectivity” gets 25."], "coverages": {"about": "An energy of adding is the equation's, for each molecule that was added since the row before, and is negative where that is favourable. Heights are those of each molecule's top atom above the clean face's four highest heavy atoms. The hidden share and the widest opening (a circle's diameter) are of the molecules' van der Waals spheres, seen from straight above. The spacing is the mean distance to the nearest molecule's foot. Charges are Bader's, for each molecule's largest fragment. All but the energies are r²SCAN+rVV10's.", "in_order": [{"molecules": 0, "per_nm2": 0.0, "dipole_e_Å": 0.04, "work_function_eV": 5.14}, {"molecules": 1, "per_nm2": 0.6, "bonds_to_the_face": {"C–Ru": {"for_each_molecule": 1.0, "mean_Å": 2.16}, "Cl–Ru": {"for_each_molecule": 2.0, "mean_Å": 2.54}}, "heights_Å": [5.4], "spacing_Å": 13.5, "hidden_share": 0.2, "widest_opening_Å": 9.8, "charge_e": -0.32, "dipole_e_Å": 0.78, "work_function_eV": 4.28}, {"molecules": 2, "per_nm2": 1.3, "bonds_to_the_face": {"Si–Ru": {"for_each_molecule": 0.5, "mean_Å": 2.31}, "C–Ru": {"for_each_molecule": 2.0, "mean_Å": 2.11}, "Cl–Ru": {"for_each_molecule": 1.5, "mean_Å": 2.54}}, "heights_Å": [4.3, 5.4], "spacing_Å": 6.2, "hidden_share": 0.44, "widest_opening_Å": 7.2, "charge_e": -0.42, "dipole_e_Å": 0.78, "work_function_eV": 4.26}, {"molecules": 3, "per_nm2": 1.9, "bonds_to_the_face": {"Si–Ru": {"for_each_molecule": 0.3, "mean_Å": 2.29}, "C–Ru": {"for_each_molecule": 2.7, "mean_Å": 2.22}, "Cl–Ru": {"for_each_molecule": 1.3, "mean_Å": 2.59}}, "heights_Å": [4.3, 5.3, 5.5], "spacing_Å": 6.0, "hidden_share": 0.62, "widest_opening_Å": 5.7, "charge_e": -0.44, "dipole_e_Å": 1.08, "work_function_eV": 3.9}, {"molecules": 4, "per_nm2": 2.5, "is": "the full layer", "bonds_to_the_face": {"Si–Ru": {"for_each_molecule": 0.2, "mean_Å": 2.29}, "C–Ru": {"for_each_molecule": 2.8, "mean_Å": 2.24}, "Cl–Ru": {"for_each_molecule": 1.2, "mean_Å": 2.62}}, "heights_Å": [4.4, 5.3, 5.5, 5.5], "spacing_Å": 5.7, "hidden_share": 0.82, "widest_opening_Å": 1.9, "charge_e": -0.46, "dipole_e_Å": 1.3, "work_function_eV": 3.64}]}, "full_layer": {"criterion": "By our own criterion the layer is full once further molecules would each gain over 0.6 eV less than the first, on average. That is, roughly and within bounds of our own, how much more weakly a molecule could bind and still be taken up and stay at 200 °C.", "molecules": 4, "per_nm2": 2.5, "count_by_each_method_among_the_listed_coverages": {"r²SCAN+rVV10": 4, "rev-vdW-DF2": 4, "optB88-vdW": 4, "RPBE": 4}}, "values": [{"quantity": "the energy of adding the first molecule", "eV": {"r²SCAN+rVV10": -0.85, "rev-vdW-DF2": -0.61, "optB88-vdW": -0.61, "RPBE": 0.83}, "agreement": "The slab's 3 methods with dispersion agree on the sign, and span 0.24 eV, or 28% of r²SCAN+rVV10's value. RPBE, without dispersion, has the opposite sign to r²SCAN+rVV10."}, {"quantity": "the mean energy of adding a molecule, up to the full layer", "eV": {"rev-vdW-DF2": -0.74, "optB88-vdW": -0.69, "RPBE": 0.87}}], "notes": ["On a 3×3 mesh of k-points, r²SCAN+rVV10 moves the first molecule's energy by +0.01 eV (2%).", "On a 3×3 mesh of k-points, r²SCAN+rVV10 moves the full layer's mean energy by +0.02 eV (2%)."], "structure": {"about": "The full layer as r²SCAN+rVV10 relaxed it, in Å, without the hydrogens on carbon. The vacuum lies along +z.", "cell_in_the_plane": [[13.49, 0.0], [-6.74, 11.68]], "molecules": ["Si -0.85 12.49 14.65; C 1.49 13.19 13.78; C -0.98 14.01 15.73; Cl -0.07 11.05 16.02; Cl -2.98 11.85 14.81", "Si 2.19 7.43 15.39; C 1.45 8.43 14.03; C 1.48 7.77 17.06; Cl 4.24 7.49 15.61; Cl 1.59 5.44 14.96", "Si -4.03 6.12 15.39; C -5.26 6.22 14.02; C -4.73 6.55 17.05; Cl -2.61 7.63 14.99; Cl -3.04 4.32 15.65", "Si 7.15 12.40 15.20; C 7.86 13.71 14.11; C 7.55 12.57 17.00; Cl 7.35 10.31 14.87; Cl 5.08 12.59 14.95"], "atoms_of_the_face_that_they_are_bonded_to": "Ru 12.06 0.78 12.34; Ru 9.45 0.77 12.32; Ru 6.74 0.77 12.52; Ru 4.03 0.76 12.34; Ru 1.32 0.83 12.30; Ru 8.10 3.10 12.31; Ru -0.01 3.10 12.30; Ru 9.42 5.46 12.34; Ru 6.74 5.44 12.32; Ru 1.36 5.44 12.33; Ru 8.07 7.76 12.30; Ru 2.68 7.81 12.34; Ru 0.02 7.80 12.30; Ru -2.68 7.79 12.33; Ru 6.75 10.12 12.33; Ru 1.37 10.08 12.30"}, "notes_on_the_results": {"doubts": ["With one more molecule, other bonds changed as DFT relaxed it, so a denser layer of further products may form."]}, "run_times": ["search for a layer's packing with the learned potential PET-MAD and D3(BJ), 6 runs (110 to 160 atoms): 318 to 579 s each on 32 vCPUs (AMD EPYC).", "r²SCAN+rVV10 relaxation, with the learned potential PET-MAD choosing the steps, 6 runs (100 to 150 atoms): 84 to 1,651 s each on 16 vCPUs (AMD EPYC, Intel Xeon).", "r²SCAN+rVV10 single point, with a search for lower electronic states, 11 runs (100 to 150 atoms): 1,023 to 5,509 s each on 16 vCPUs (AMD EPYC, Intel Xeon).", "anneals by molecular dynamics, and relaxations with a learned potential, and not DFT, 5 runs (110 to 150 atoms): 143 to 192 s each on one shared H100.", "r²SCAN+rVV10 start of a relaxation, with the learned potential PET-MAD choosing the steps, 22 runs (110 to 150 atoms): 109 to 3,275 s each on 16 vCPUs (AMD EPYC, Intel Xeon).", "r²SCAN+rVV10 relaxation of a molecule in the DFT code, with the learned potential PET-MAD choosing the steps, 2 runs (2 to 11 atoms): 13 to 42 s each on 8 vCPUs (AMD EPYC, Intel Xeon).", "r²SCAN+rVV10 single point of a molecule in the DFT code, with a search for lower electronic states, 2 runs (2 to 11 atoms): 14 to 67 s each on 8 vCPUs (AMD EPYC, Intel Xeon).", "search for a layer's weakest molecule with the learned potential PET-MAD and D3(BJ) (140 atoms): 46 s on 16 vCPUs (Intel Xeon).", "rev-vdW-DF2 single point, with a search for lower electronic states, 5 runs (100 to 140 atoms): 384 to 790 s each on 16 vCPUs (AMD EPYC, Intel Xeon).", "optB88-vdW single point, with a search for lower electronic states, 5 runs (100 to 140 atoms): 578 to 2,192 s each on 16 vCPUs (AMD EPYC, Intel Xeon).", "RPBE single point, with a search for lower electronic states, 5 runs (100 to 140 atoms): 387 to 992 s each on 16 vCPUs (AMD EPYC, Intel Xeon).", "rev-vdW-DF2 single point of a molecule in the DFT code, with a search for lower electronic states, 2 runs (2 to 11 atoms): 14 to 18 s each on 8 vCPUs (AMD EPYC).", "optB88-vdW single point of a molecule in the DFT code, with a search for lower electronic states, 2 runs (2 to 11 atoms): 14 to 17 s each on 8 vCPUs (AMD EPYC).", "RPBE single point of a molecule in the DFT code, with a search for lower electronic states, 2 runs (2 to 11 atoms): 7 to 18 s each on 8 vCPUs (AMD EPYC, Intel Xeon).", "r²SCAN+rVV10 single point, with a search for lower electronic states, 3 runs (100 to 140 atoms): 806 to 2,283 s each on 32 vCPUs (AMD EPYC, Intel Xeon)."]}